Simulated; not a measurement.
{"formula": "Li2TlSbBr6", "space_group": "R-3", "property": "effective masses", "method": {"name": "r²SCAN+rVV10 without spin–orbit coupling or phonons, as the bare bands' conductivity masses, averaged over each edge's carriers at 300 K", "program": "The DFT code and BoltzTraP2 26.3.1", "known_error": "Without spin–orbit coupling, masses in compounds of Tl, Pb, Bi, Po or At can be far off, and in our tests on two lead chalcogenides were about four times the measured ones or more."}, "notes": ["A carrier's mass is the harmonic mean over directions.", "The distance to the next band is the least at one k-point, among the states within 0.1 eV of the edge.", "Spin–orbit coupling on its heavy atoms can change the masses markedly.", "Coordinates of k are in the reciprocal axes of the conventional cell.", "The remaining notes are on the crystal's structure and ground state.", "Without spin–orbit coupling, the gap in r²SCAN+rVV10 of a halide of Tl or Pb is typically about 10% too narrow.", "With spin–orbit coupling a gap in r²SCAN+rVV10 is usually too narrow, so it needn't be nearer the real one than the gap without."], "caution": "Some of these results are doubtful; see the notes after them.", "structure": {"cell": {"a": 6.871, "c": 23.375}, "sites": [["Li", "6c", 0, 0, 0.1687], ["Tl", "3a", 0, 0, 0], ["Sb", "3b", 0, 0, 0.5], ["Br", "18f", 0.0056, 0.3421, 0.4332]], "relaxed_in": "r²SCAN+rVV10", "starting_structure": "a calculated one from the Alexandria database"}, "values": {"electron_mass_mₑ": 0.79, "electron_masses_by_direction_mₑ": {"in the ab plane": 0.87, "along c": 0.66}, "electron_density_of_states_mass_mₑ": 1.7, "effective_density_of_conduction_states_at_300_K_per_cm3": 5.4e+19, "conduction_bottom_at": "zone-boundary point k = (0, 0.5, 1)", "distance_to_the_next_conduction_band_eV": 0.06, "hole_mass_mₑ": 0.63, "hole_masses_by_direction_mₑ": {"in the ab plane": 0.73, "along c": 0.49}, "hole_density_of_states_mass_mₑ": 0.6, "effective_density_of_valence_states_at_300_K_per_cm3": 1.2e+19, "valence_top_at": "Γ", "distance_to_the_next_valence_band_eV": 1.32}, "ground_state": {"method": "r²SCAN+rVV10", "program": "dft", "energy_above_hull_meV_per_atom": 35, "magnetic_order": "none"}, "notes_on_the_results": {"notes": ["With spin–orbit coupling the conduction bottom is at Γ, so the electrons' masses may differ from these."]}, "run_times": {"this_property": ["r²SCAN+rVV10 single point with band energies (10 atoms, 32 k-points, bands at 35 k-points): 14 s on 4 vCPUs (Intel Xeon).", "r²SCAN+rVV10 single point with band energies, 4 runs (10 atoms, 32 k-points): from 11 s to 16 s (both of those: bands at 320 k-points) on 16 vCPUs (Intel Xeon), summing to 53 s.", "BoltzTraP2, band interpolation and Boltzmann transport (10 atoms, 4 bands, 528 irreducible k-points): 3 s on 4 vCPUs (AMD EPYC).", "Together these used 15 vCPU-minutes."]}}